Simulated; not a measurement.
{"molecule": "SeO3", "what": "The cross section and rate for the ionisation of selenium trioxide by electrons, with its polarisability, in the gas", "formula": "O3Se", "about": "Each species is calculated as one molecule in vacuum, in its lowest form found. Molecules are chosen to fill series, and some have never been made.", "series": ["The ions of MO3, in the gas", "The ions of SeOₙ, in the gas"], "method": {"structure": "The lowest form found of the neutral, a singlet, from starts that the learned potential OrbMol-v2 proposed. It was relaxed in ωB97X-D3(BJ), in PySCF.", "cross_section": "The binary-encounter-Bethe (BEB) model of Kim and Rudd (Phys. Rev. A 50, 3954), a formula with no fitted constant, on the binding and kinetic energies of Hartree–Fock orbitals from PySCF 2.15.1. Those are in def2-TZVP. The level with the largest share (83%) of the orbital that ωB97X-D3(BJ)'s ion lacks is moved to ωB97M-V's vertical ionisation energy, as is any that lies above that, and the others keep Hartree–Fock's energies, which are often too deep. The rates depend strongly on those levels, so they're rougher than the peak. It's the total over all the ions that a collision gives, but leaves out excitation followed by autoionisation. Orbitals of like energies are listed together. Atoms beyond Ne have that basis uncontracted, and SBKJC core potentials, after Huo and Kim (Chem. Phys. Lett. 319, 576). Ionisation from those cores is left out.", "on_G₀W₀'s_levels": "The same sum, on ωB97X-D3(BJ)'s orbitals in that basis, with their binding energies from PySCF's G₀W₀ (density-fitted, by analytic continuation), and with no level moved. Each estimates a band of the photoelectron spectrum, without spin–orbit coupling, though beyond about 20 eV a real band often breaks up into satellites. Levels that DFT puts deeper than 40 eV only keep DFT's energies, and are marked so. A level's make-up is Löwdin's, in the free atoms' orbitals.", "dipole_and_polarisability": "ωB97M-V without its VV10 term, in PySCF, with all electrons in x2c-TZVPPall and diffuse functions. The polarisability is the electronic part alone, from the dipole in small static fields."}, "checks_against_measurements": ["On 13 measured peak cross sections of main-group molecules (etchants, CO2 and halides of Si, Ga, Ge and Sn), BEB on Hartree–Fock's levels is off by a mean of 1.54 Å² (20.6%), and it misses the limits that were set beforehand (20% in values, 50% in their differences, and 85% of those with the right sign). Its mean signed error is -9.8%, and its largest is 3.71 Å². Its differences between related molecules are 38% off, and 10 of the 11 that are clearly not zero have the right sign. On those 13, BEB on G₀W₀'s levels is off by 22.7%, and misses the limits too. On 7 more (alcohols, oxides of nitrogen and C2H2), which are too few to judge, the two are off by 12.5% and 20.6%, or 16.1% and 19.5% with a rough value for SiMe4.", "The rates, and the cross sections away from the peak, aren't checked.", "On 240 measured photoelectron bands up to 20 eV, of 50 small closed-shell molecules with no metal (matched in order), G₀W₀ is off by a mean of 0.24 eV (1.6%) and at most 1.0 eV, which passes the limit of 3% that was set beforehand. On 58 measured first bands of closed shells, many with heavy atoms, G₀W₀ is off by a mean of 0.15 eV (1.3%) and at most 0.5 eV, which passes the limit of 3% that was set beforehand. Radicals' aren't checked.", "On 16 measured polarisabilities (of hydrides, halides, three metallocenes and OsO4), ωB97M-V is off by a mean of 0.31 Å³ (3.6%), which passes the limit of 6% that was set beforehand, as do its trends. It had no case like this one, so this counts as unchecked."], "vertical_ionisation_energy_eV": {"ωB97M-V": 13.02, "PBE0-D3(BJ)": 12.72, "r²SCAN-D4": 12.35, "B2GP-PLYP-D3(BJ)": 13.14, "CCSD(T)": 12.93}, "Hartree–Fock_orbitals_[binding_eV,kinetic_eV,electrons]": [[14.9, 58.5, 4], [14.9, 66.6, 2, "moved to the ionisation energy"], [15.6, 62.0, 4], [18.6, 38.8, 2], [18.9, 53.4, 4], [23.9, 57.5, 2], [37.5, 73.6, 4], [40.6, 53.3, 2], [562.0, 794.7, 6]], "BEB_cross_section_Å²": {"15 eV": 0.0979, "20 eV": 1.03, "30 eV": 3.07, "50 eV": 5.19, "70 eV": 6.01, "100 eV": 6.29, "200 eV": 5.51, "500 eV": 3.49, "1000 eV": 2.18}, "its_peak": {"eV": 100, "Å²": 6.29}, "BEB_rate_coefficient_for_Maxwellian_electrons_m³_per_s": {"kT = 2 eV": {"value": 2.4e-17, "with_the_methods'_highest_and_lowest_ionisation_energies": [2.3e-17, 2.9e-17]}, "kT = 3 eV": {"value": 3.6e-16, "with_the_methods'_highest_and_lowest_ionisation_energies": [3.5e-16, 4e-16]}, "kT = 5 eV": {"value": 3.8e-15, "with_the_methods'_highest_and_lowest_ionisation_energies": [3.8e-15, 4.1e-15]}, "kT = 10 eV": {"value": 2.9e-14, "with_the_methods'_highest_and_lowest_ionisation_energies": [2.9e-14, 3e-14]}}, "on_G₀W₀'s_levels": {"G₀W₀_levels_[binding_eV,kinetic_eV,electrons,make-up]": [[12.9, 68.2, 2, "99% O 2p"], [13.5, 61.1, 4, "98% O 2p"], [14.0, 62.5, 4, "97% O 2p"], [17.0, 36.3, 2, "51% O 2p, 47% Se 4p"], [17.0, 56.0, 4, "69% O 2p"], [21.2, 62.7, 2, "43% O 2s, 34% O 2p"], [31.7, 74.1, 4, "74% O 2s, 21% Se 4p"], [34.8, 49.5, 2, "52% O 2s, 36% Se 4s"], [525.1, 793.9, 6, "100% O 1s", "DFT's"]], "BEB_cross_section_Å²": {"15 eV": 0.309, "20 eV": 1.62, "30 eV": 3.93, "50 eV": 6.28, "70 eV": 7.11, "100 eV": 7.33, "200 eV": 6.31, "500 eV": 3.95, "1000 eV": 2.45}, "its_peak": {"eV": 94, "Å²": 7.33}, "BEB_rate_coefficient_for_Maxwellian_electrons_m³_per_s": {"kT = 2 eV": 4.4e-17, "kT = 3 eV": 5.9e-16, "kT = 5 eV": 5.6e-15, "kT = 10 eV": 3.8e-14}, "agreement": "Its first level, at 12.88 eV, is 1% below ωB97M-V's vertical ionisation energy. Its peak is 17% above that on Hartree–Fock's levels, and its rate at kT = 3 eV is 63% above theirs."}, "in_ωB97M-V": {"dipole_moment_D": 0.0, "mean_polarisability_Å³": 5.36}, "atoms_in_ωB97X-D3(BJ)_Å": "Se 0.000 0.000 0.000; O -0.498 0.395 -1.451; O -1.043 -0.152 1.183; O 1.542 -0.244 0.270", "run_times": ["ωB97X-D3(BJ) relaxations of a neutral species, with its vibrations, and its single points in four functionals and with spin–orbit coupling, and its ions at that structure, its Hartree–Fock orbitals and its dipole in small fields, in PySCF (4 atoms): 172 s on 4 vCPUs (AMD EPYC).", "ωB97X-D3(BJ) single points of a neutral and its cation, with the neutral's Hartree–Fock orbitals and G0W0 levels, in PySCF (4 atoms): 61 s on 4 vCPUs (AMD EPYC)."]}